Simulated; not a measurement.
{"subject": "Diffusion of one Si adatom on Ag(100)", "series": ["Adatoms on Ag(100), in which the adatom changes", "Si adatoms on metals' fcc (100) faces, in which the substrate's metal changes"], "substrate": "The cell has Ag₈₀ and one adatom, in 11.53 × 11.53 Å at 90°, and is 23.7 Å high. It was cut from the fcc crystal (a = 4.077 Å in r²SCAN+rVV10), with close-packed rows along x, and its lowest 32 atoms are held. The clean slab was relaxed in each semilocal method, also from one random shake, which found nothing lower by over 0.02 eV. No other reconstruction was tried, whatever the real face does.", "method": {"r²SCAN+rVV10": "Plane-wave PAW in the DFT code, with a cutoff of 450 eV (the middle of a smooth one), 3 × 3 k-points centred on Γ, Gaussian smearing of 0.15 eV extrapolated to zero, and a dipole correction. Sites and saddles were run without spin, unless a test of each found a lower magnetic state. Each site and saddle is converged to 0.03 eV/Å on DFT's own forces, and each saddle's DFT curvature along its path is negative or nearly zero, unless a doubt says otherwise. Forces had an SCF tolerance of 1e-6 eV an atom, which is looser than the default. Each energy had the default, and the program's search for lower electronic states.", "PBEsol": "Converged in the same way at its own lattice constant (-0.6%), with a cutoff of 420 eV. Its points began at r²SCAN+rVV10's, and it had no search of its own for other sites or paths.", "RPBE": "Converged in the same way at its own lattice constant (+3.3%), with a cutoff of 420 eV. Its points began at r²SCAN+rVV10's, and it had no search of its own for other sites or paths.", "search": "The learned potential PET-MAD-S v1.6.0, corrected to this case's 12 r²SCAN+rVV10 points, proposed the structures. From 4 unlike places it found 1 site and traced 1 path between sites, and 2 exchanges with one surface atom, of which DFT followed the lowest if it came within about 0.6 eV of the hops. Every energy here is DFT's, but which sites a saddle joins, and the stability of each point in other directions, rest on that corrected potential.", "left_out": "The energies have no zero-point or thermal part, and no spin–orbit coupling. The cell is neutral, and the surface has no defects but those named."}, "known_errors": ["Against 87 measured barriers on flat faces, mostly of metals, r²SCAN+rVV10's median error is 26% (0.08 eV), more often too high than too low, which misses our mark of 20%. Between cases that share an adatom or a substrate and differ by over 0.1 eV, it has the right order in 169 of 186 pairs, with a mean error of 47% of the mean difference. The measurements have errors too, and those of different laboratories sometimes differ severalfold. On the 67 that all three have, the median errors are 25% in r²SCAN+rVV10, 26% in PBEsol and 19% in RPBE.", "Against 26 measured adsorption energies of metal atoms, nearly all on metals, r²SCAN+rVV10's median error is 26% (0.53 eV; always guessing the measured median gives 15%), and it binds too strongly in 21. That misses our mark of 10%.", "A harder search from other starts, begun on another potential, was made for 24 random cases of this sort. It changed none of 31 barriers by over 0.03 eV, and 2 more had a value in only one of the searches. Rearranged structures are only met by chance, and it met one over 0.1 eV below the usual search's lowest in 1 of those cases. In one its lowest site was 1.6 eV (20%) higher.", "In 15 random cases on flat metals, two more layers with a finer k-mesh and more vacuum changed barriers by a mean of 0.01 eV (2% of their mean size) and at most 0.03 eV, and adsorption energies by a mean of 0.04 eV (1% or less of their mean size) and at most 0.14 eV. In 1 case the larger cell gave no barrier. In one more the two cells' lowest sites were unlike structures, 2.8 eV apart.", "In 11 random cases on flat metals, a wider cell changed barriers by a mean of 0.01 eV (3% of their mean size) and at most 0.07 eV, and adsorption energies by a mean of 0.04 eV (1% of their mean size) and at most 0.11 eV. In one more the two cells' lowest sites were unlike structures, 1.1 eV apart."], "meanings": "An adsorption energy is from the clean slab and the free atom, and is negative where the atom binds. A barrier for hopping is the highest saddle on the lowest route that was found from the adatom's lowest site to a copy of it, less that site's energy. A structure counts as rearranged, and not as a site, if an atom of the slab has left its place, or if the adatom lies over 2 Å below where it would touch the slab from above (by covalent radii). In an exchange the adatom takes a surface atom's place, and that atom becomes the adatom. Its barrier also counts from the lowest site.", "energies_eV": {"barrier for hopping, in the easiest direction": {"r²SCAN+rVV10": 0.919, "PBEsol": 0.967, "RPBE": 0.849}, "barrier for exchange with a surface atom": {"r²SCAN+rVV10": 0.447, "PBEsol": 0.453, "RPBE": 0.263}, "adsorption energy": {"r²SCAN+rVV10": -4.088, "PBEsol": -4.449, "RPBE": -3.487}}, "agreement_between_methods": ["The barrier for hopping spans 0.118 eV among these 3 methods, or 13% of their mean size.", "The adsorption energy spans 0.962 eV among these 3 methods, or 24% of their mean size.", "Of the easiest hop and exchange, exchange is lower in r²SCAN+rVV10, PBEsol and RPBE.", "They agree on the sign of each energy that more than one of them gives."], "rates_per_second": {"about": "At 25, 100, 250 and 400 °C, for crossing one copy of that saddle from the site that its barrier counts from, by transition-state theory with no tunnelling or recrossing. Every method takes r²SCAN+rVV10's prefactors, which treat the adatom alone, on a held slab, as a quantum harmonic oscillator. The prefactors haven't been checked against measurements, and an error of 0.1 eV in a barrier changes a rate 49-fold at 25 °C and 5.6-fold at 400 °C.", "hopping, in the easiest direction": {"prefactor": "5.7e12, 5.7e12, 5.6e12, 5.6e12 (from vibrations of 6.3, 7.1 and 7.1 THz at the site, and 7.0 and 8.1 THz across the saddle)", "r²SCAN+rVV10": "1.7e-3, 2.2e0, 7.9e3, 7.4e5", "PBEsol": "2.6e-4, 4.9e-1, 2.7e3, 3.2e5", "RPBE": "2.6e-2, 1.9e1, 3.7e4, 2.5e6", "fastest_over_slowest": "99, 39, 14, 7.6"}, "exchange with a surface atom": {"prefactor": "5.7e12, 5.7e12, 5.6e12, 5.6e12 (assumed to be that for hopping in the easiest direction, so these rates may be tenfold off or more)", "r²SCAN+rVV10": "1.6e5, 5.2e6, 2.8e8, 2.5e9", "PBEsol": "1.3e5, 4.3e6, 2.4e8, 2.3e9", "RPBE": "2.1e8, 1.6e9, 1.6e10, 6.0e10", "fastest_over_slowest": "1.6e3, 3.7e2, 68, 26"}}, "routes_in_r²SCAN+rVV10": {"barrier for hopping, in the easiest direction": "Routes of this height span the whole plane. On the corrected potential one of them has 1 move, of 2.9 Å, and advances by (0.0, -2.9) Å.", "barrier for exchange with a surface atom": "On the corrected potential the Ag atom that is pushed out ends 3.6 Å from where the adatom was."}, "sites_and_saddles_in_r²SCAN+rVV10": {"lowest site": {"place": "a fourfold hollow", "nearest_neighbours_A": "4 Ag at 2.47", "height_over_the_clean_slab's_outermost_atom_A": 1.28, "most_displaced_atom_of_the_slab": "Ag, by 0.12 Å", "adatom's_Bader_charge_e": 0.27, "adatom's_Hirshfeld_moment_muB": 0.0, "change_in_the_work_function_eV": 0.19, "atoms_around_the_adatom_A": "Si 0.00 0.00 0.00; Ag 1.52 1.52 -1.22; Ag 1.52 -1.52 -1.22; Ag -1.52 1.52 -1.22; Ag -1.52 -1.52 -1.22; Ag 0.00 0.00 -3.25"}, "saddle of the hop": {"energy_over_the_lowest_site_eV": 0.919, "place": "a bridge", "nearest_neighbours_A": "2 Ag at 2.36", "height_over_the_clean_slab's_outermost_atom_A": 1.68, "most_displaced_atom_of_the_slab": "Ag, by 0.18 Å", "adatom's_Bader_charge_e": 0.34, "adatom's_Hirshfeld_moment_muB": 0.0, "change_in_the_work_function_eV": 0.16, "adatom's_rough_share_of_the_motion_along_the_path": 0.91, "atoms_around_the_adatom_A": "Si 0.00 0.00 0.00; Ag -1.61 0.00 -1.73; Ag 1.61 0.00 -1.73; Ag -1.44 -2.84 -1.64; Ag 1.44 -2.84 -1.64; Ag 1.44 2.84 -1.64; Ag -1.44 2.84 -1.64; Ag 0.00 -1.43 -3.69; Ag 0.00 1.43 -3.69"}, "saddle of the exchange": {"energy_over_the_lowest_site_eV": 0.447, "nearest_neighbours_A": "1 Ag at 2.40, 2 Ag at 2.45, 1 Ag at 2.54, 1 Ag at 2.87", "height_over_the_clean_slab's_outermost_atom_A": 0.28, "most_displaced_atom_of_the_slab": "Ag, by 1.62 Å, with its neighbours 1 Si at 2.40, 2 Ag at 2.65, 1 Ag at 2.97, 1 Ag at 3.10 Å", "adatom's_Bader_charge_e": 0.28, "adatom's_Hirshfeld_moment_muB": 0.0, "change_in_the_work_function_eV": 0.08, "adatom's_rough_share_of_the_motion_along_the_path": 0.61, "atoms_around_the_adatom_A": "Si 0.00 0.00 0.00; Ag -1.60 -1.60 0.82; Ag -0.89 2.27 -0.21; Ag 2.27 -0.90 -0.21; Ag 0.66 0.66 -2.36; Ag 2.03 2.02 -0.25; Ag -2.17 0.68 -2.21; Ag 0.68 -2.18 -2.22; Ag -2.15 -2.15 -2.19; Ag -0.64 -3.81 -0.29; Ag -3.81 -0.64 -0.29"}, "end of the exchange": {"nearest_neighbours_A": "1 Ag at 2.46, 1 Ag at 2.65, 2 Ag at 2.68, 2 Ag at 2.71, 1 Ag at 2.82", "height_over_the_clean_slab's_outermost_atom_A": -0.21, "most_displaced_atom_of_the_slab": "Ag, by 2.20 Å, with its neighbours 1 Si at 2.46, 2 Ag at 2.71, 1 Ag at 2.88 Å", "place": "in the place of the atom that it pushed out", "adatom's_Bader_charge_e": 0.12, "adatom's_Hirshfeld_moment_muB": 0.0, "change_in_the_work_function_eV": -0.07, "atoms_around_the_adatom_A": "Si 0.00 0.00 0.00; Ag -1.24 -1.23 1.73; Ag 1.34 1.34 -1.86; Ag -0.11 2.67 0.21; Ag 2.67 -0.11 0.21; Ag 1.29 -1.57 -1.79; Ag -1.57 1.29 -1.79; Ag -1.55 -1.55 -1.76; Ag -0.05 -3.14 0.21; Ag -3.14 -0.05 0.21; Ag -0.13 -0.13 -3.86; Ag 2.78 2.78 0.21; Ag 2.80 -3.01 0.21; Ag -3.02 2.80 0.21"}}, "clean_surface": {"work_function_eV": {"r²SCAN+rVV10": 4.29, "PBEsol": 4.39, "RPBE": 4.06}, "top_layer's_d_band_centre_from_the_Fermi_level_eV": {"r²SCAN+rVV10": {"Ag": -4.38}}}, "free_atom": {"moment_muB": {"r²SCAN+rVV10": 2.0, "PBEsol": 2.0, "RPBE": 2.0}}, "run_times": ["r²SCAN+rVV10 relaxation of a bulk metal in the DFT code (1 atoms): 8 s on 8 vCPUs (AMD EPYC).", "r²SCAN+rVV10 relaxation of a clean slab (80 atoms): 456 s on 16 vCPUs (AMD EPYC).", "search for sites and paths on the learned potential PET-MAD-S v1.6.0 (81 atoms): 176 s on 8 vCPUs (AMD EPYC).", "r²SCAN+rVV10 single points that steer the search in the DFT code, 3 runs (81 atoms): 10 to 17 s each on one H100.", "search for sites and paths on the learned potential PET-MAD-S v1.6.0, corrected to the DFT points so far, 2 runs (81 atoms): 154 to 379 s each on 8 vCPUs (AMD EPYC, Intel Xeon).", "r²SCAN+rVV10 points that settle a minimum, and its search for lower states, in the DFT code, 2 runs (81 atoms): 41 to 53 s each on one H100.", "r²SCAN+rVV10 points that settle a saddle, and its search for lower states, in the DFT code, 2 runs (81 atoms): 50 to 72 s each on one H100.", "r²SCAN+rVV10 single point of a clean slab, with the search for lower states, in the DFT code (80 atoms): 440 s on 16 vCPUs (AMD EPYC).", "r²SCAN+rVV10 states of a free atom in the DFT code (1 atoms): 172 s on 8 vCPUs (AMD EPYC).", "r²SCAN+rVV10 single points for the adatom's vibrations in the DFT code, 2 runs (81 atoms): 23 to 26 s each on one H100.", "PBEsol relaxation of a bulk metal in the DFT code (1 atoms): 8 s on 8 vCPUs (AMD EPYC).", "PBEsol relaxation of a clean slab, 2 runs (80 atoms): 26 to 237 s each on 16 vCPUs (AMD EPYC).", "PBEsol single point of a clean slab, with the search for lower states, in the DFT code (80 atoms): 247 s on 16 vCPUs (AMD EPYC).", "PBEsol states of a free atom in the DFT code (1 atoms): 39 s on 8 vCPUs (AMD EPYC).", "PBEsol points that settle a minimum, and its search for lower states, in the DFT code (81 atoms): 34 s on one H100.", "PBEsol points that settle a saddle, and its search for lower states, in the DFT code, 2 runs (81 atoms): 33 to 46 s each on one H100.", "RPBE relaxation of a bulk metal in the DFT code (1 atoms): 8 s on 8 vCPUs (AMD EPYC).", "RPBE relaxation of a clean slab, 2 runs (80 atoms): 24 to 261 s each on 16 vCPUs (AMD EPYC).", "RPBE single point of a clean slab, with the search for lower states, in the DFT code (80 atoms): 280 s on 16 vCPUs (AMD EPYC).", "RPBE states of a free atom in the DFT code (1 atoms): 31 s on 8 vCPUs (AMD EPYC).", "RPBE points that settle a minimum, and its search for lower states, in the DFT code (81 atoms): 27 s on one H100.", "RPBE points that settle a saddle, and its search for lower states, in the DFT code, 2 runs (81 atoms): 36 to 46 s each on one H100."]}